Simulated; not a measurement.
{"formula": "K3MgNp2O9", "space_group": "P3m1", "property": "magnetic ordering temperature, exchange couplings and magnons", "method": {"name": "r²SCAN+U (U = 1 eV on Np) fit to collinear orders' energies, with a classical Monte Carlo", "program": "The DFT code and UppASD 6.0.2", "known_error": "Our tests had too few crystals with such spins to give its error."}, "notes": ["These values belong to the calculated collinear order, which may well not be the real one, and another order would have others.", "The couplings are from the energies of collinear orders, with the relaxed crystal held. 13 runs were made, in cells of up to 60 atoms. The k-meshes have 12 to 24 points.", "The Curie–Weiss temperature is much rougher than an ordering temperature, and can have the wrong sign where couplings compete.", "With the same couplings, quantum spins S would have mean-field and Curie–Weiss temperatures (S + 1)/S times as large as these classical ones.", "With a U the couplings and magnons may still be too strong. Classical spins order too low, which can hide that in the temperature.", "An element's sites are numbered as they come in the structure.", "The remaining notes are on the crystal's structure and ground state.", "The ground state's moments on neptunium are the spins alone, without the orbital moments that spin–orbit coupling brings. The real moments on neptunium, and their order, may be quite different, or they may vanish.", "With spin–orbit coupling a gap in r²SCAN+U is usually too narrow, so it needn't be nearer the real one than the gap without.", "r²SCAN+U can choose the wrong magnetic order, or give one to a crystal that really has none.", "With a U, an order of the f orbitals can distort a crystal far more than it really does."], "caution": "Some of these results are doubtful; see the notes after them.", "structure": {"cell": {"a": 5.865, "c": 7.211}, "sites": [["K", "1a", 0, 0, 0], ["K", "1b", "1/3", "2/3", 0.3373], ["K", "1c", "2/3", "1/3", 0.6532], ["Mg", "1a", 0, 0, 0.4908], ["Np", "1b", "1/3", "2/3", 0.8204], ["Np", "1c", "2/3", "1/3", 0.1751], ["O", "3d", 0.1728, 0.8272, 0.6685], ["O", "3d", 0.4971, 0.5029, 0.9915], ["O", "3d", 0.8293, 0.1707, 0.326]], "relaxed_in": "r²SCAN+U (U = 1 eV on Np)", "starting_structure": "a calculated one from the Alexandria database"}, "values": {"neel_temperature_K": null}, "ground_state": {"method": "r²SCAN+U", "program": "dft", "energy_above_hull_meV_per_atom": 64, "magnetic_order": "antiferromagnetic", "kind_of_order_is_decided_in_this_method": false}, "notes_on_the_results": {"notes": ["Because of the f moments of Np, none of the figures below is given as a value.", "They are fitted to E = −Σ J e·e over pairs of unit vectors, so a positive J favours parallel spins. There are 5 couplings, out to 9.3 Å, which take in those of longer bonds. The fit has no separate term for one bond within that reach, at 9.29 Å, so its coupling is either missing or taken in by others. The fit misses the energies by 0.00 meV per spin, where those energies span 0.46 meV per spin. The spins are Np2 1.0 μB, by the orders' net moments. Spin–orbit coupling is left out, and the functional describes the f moments of Np badly, so what follows may be far from the truth.", "The chief couplings in meV, each with the first atom's number of such neighbours and how their spins lie: Np2–Np2 −0.11 (6 at 5.87 Å, 67% opposed), 0.00 (2 at 7.21 Å, parallel), 0.00 (8 at 9.29 Å, half opposed).", "All of one atom's couplings add up to: Np2 +0.22 meV. In such a sum each counts as positive where it favours this order. In the model, parallel spins lie 0.44 meV per spin above this order, with the structure held.", "Cooled in UppASD, the model ends in a spiral or canted state, 0.06 meV per spin below this order. That gain is 36.2% of the cooled state's energy. In that state the Np2–Np2 pairs at 5.87 Å that are parallel in this order have a mean cosine of −0.50, and the Np2–Np2 pairs at 5.87 Å that are opposed in this order have a mean cosine of −0.50.", "In a classical Monte Carlo (UppASD) the cooled state orders at 0.50 K, against 1.3 K in mean field. That state isn't the collinear order that was calculated. In one direction its order has next to no stiffness, since its layers or chains are hardly coupled or since couplings cancel, and a lone layer or chain of such spins never quite orders. So the Monte Carlo's figure is only an estimate: the temperature at which the order spreads across the finite sample that was simulated, or across one of its layers. Whether and where the real crystal orders would depend on its anisotropy and on quantum fluctuations, which are left out. The Curie–Weiss temperature is −2.5 K for these classical spins.", "The remaining notes are on the crystal's structure and ground state.", "The crystal's relaxation began in space group P-3m1 with 15 atoms in the primitive cell, and didn't keep that symmetry.", "The magnetic order is undecided, since the lowest states are too close to rank with confidence."]}, "run_times": {"this_property": ["r²SCAN+U single point, 13 runs (spin-polarised): from 42 s (30 atoms, 24 k-points) to 4.0 min (60 atoms, 12 k-points) on 16 vCPUs, summing to 27 min.", "UppASD, classical Heisenberg Monte Carlo temperature scan with the model's ground state (2 spins and 16 couplings per cell, supercells of some thousands of spins): 27 s on 16 vCPUs (Intel Xeon).", "Together these used 7.4 vCPU-hours."]}}